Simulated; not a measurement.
{"material": "YCo₃ on Si(001)", "family": "metallic compounds on silicon and germanium", "design": {"semiconductor": "Si", "face": "(001)", "contact": "YCo3"}, "method": "Our DFT code. The contact is strained by up to 7% to fit the semiconductor's face, in up to eight orientations. For each, the learned potential PET-MAD searches where the two crystals end and how their outer atoms lie. Cells are ranked by its interface energy plus its energy for straining 1 nm of the contact. The lowest four, of those within 0.4 J/m² of the lowest, are relaxed in r²SCAN with PAW at 480 eV. Each alternates semiconductor and contact, with no vacuum and two interfaces, which are searched separately. Unless the face is polar, its barrier is the mean of the two. The electrostatic potential in the semiconductor's middle places the bulk's HSE06 band edges against r²SCAN's Fermi level, and the result is the mean over the cells. A cell's k-mesh is shifted to leave out the zone's centre and its other high-symmetry points, so that r²SCAN's narrow gap holds the Fermi level back less. VASP supplied the edges' small steps from the k-mesh to the true extrema, and the valence edge's rise by spin–orbit coupling.", "check_against_measurements": {"summary": "This method failed its comparison with measurements on such contacts. Against published barriers of 12 compound contacts on Si and Ge, half of them sputtered nitrides and most with one reading, it was 0.30 eV off (root mean square). The difference between two contacts was 0.36 eV off, which is worse than the 0.26 eV of predicting none, and had the right sign in only 7 of 18 pairs that differ by 0.2 eV or more. Three of the nitrides, including the worst miss, had an amorphous layer at the interface, which the calculation lacks, but it fails without them too. SiGe and interface energies are unchecked. So these values are this method's, and aren't known to be a real contact's.", "properties": {}}, "no_result": "1 of its 1 cells gave no result, as their electrons didn't reach self-consistency, their distances or energies were impossible, or their runs were lost.", "run_times": ["structure search with the learned potential PET-MAD (277 atoms): 1,262 s on 16 vCPUs (AMD EPYC).", "r²SCAN relaxation in our DFT code (277 atoms): 4,394 s on 60 vCPUs (Intel Xeon).", "a step, with no result as it stopped with an error, 2 runs: 6 to 10 s each on 60 vCPUs (AMD EPYC, Intel Xeon)."]}